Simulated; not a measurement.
{"formula": "Sc3CrO6", "space_group": "R-3", "property": "the phonon spectrum, its stability, and the vibrational entropy and zero-point energy", "method": {"name": "harmonic phonons, starting from the crystal as relaxed in r²SCAN+U (U = 1 eV on Cr)", "program": "dft", "settings": {"functional": "r2SCAN+U"}, "run_in": "r²SCAN+U", "as_run": ["The LO–TO splitting is from Born charges and ε∞ found by perturbation theory with PBEsol+U, on the crystal as relaxed in that, with a U of 2.8 eV on Cr."], "by_quantity": ["standard entropy: r²SCAN+U, harmonic, at 298 K", "heat capacity: r²SCAN+U, harmonic, at constant volume, at 298 K", "highest phonon at Γ without LO–TO splitting: r²SCAN+U, harmonic"], "in_general": "Force constants come from frozen waves, after relaxing the crystal again if the functional is another, and the LO–TO splitting from Born charges. Anharmonicity is left out, so a structure that heat keeps stable can have imaginary modes. Soft modes depend strongly on the cell, and therefore on the functional. Nine in ten simple crystals' entropies lie within 6% of measured ones (76 tests; CRC Handbook; Robie and Hemingway, 1995). The DFT code gives the forces and Born charges. Our own scripts find the force constants and frequencies at the calculated wavevectors. phonopy interpolates between them, and the scripts sum over its modes."}, "notes": ["Dispersion: every mode's frequency in cm⁻¹ along three lines from Γ, in the reciprocal axes of the conventional cell, up to the wave that doubles the primitive cell. A point with * is interpolated. At ζ = 0 the modes have the field of a long wave along that line."], "values": {"has_no_imaginary_phonon_by_r²SCAN+U": true, "lowest_optical_phonon_at_Γ_(negative_if_imaginary)_by_r²SCAN+U_in_cm⁻¹": 167, "highest_phonon_at_Γ_without_the_LO_shift_by_r²SCAN+U_in_cm⁻¹": 698, "lowest_phonon_among_the_waves_that_double_the_cell_(negative_if_imaginary)_by_r²SCAN+U_in_cm⁻¹": 109, "most_imaginary_phonon_(negative_or_0_if_there_is_none)_by_r²SCAN+U_in_cm⁻¹": 0, "top_of_the_phonon_spectrum_by_r²SCAN+U_in_cm⁻¹": 723, "mean_phonon_frequency_by_r²SCAN+U_in_cm⁻¹": 390, "ratio_of_the_lowest_phonon_gap's_upper_edge_to_its_lower_(1_if_there_is_no_gap)_by_r²SCAN+U": 1.02, "zero-point_energy_by_r²SCAN+U_in_meV_per_atom": 72.5, "vibrational_entropy_at_298_K_by_r²SCAN+U_in_J/(K·mol_of_atoms)": 15.1, "harmonic_heat_capacity_at_298_K_by_r²SCAN+U_in_J/(K·mol_of_atoms)": 18.5}, "structure": {"cell": {"a": 8.773, "c": 10.225}, "sites": [["Sc", "18f", 0.0426, 0.2673, 0.2051], ["Cr", "3a", 0, 0, 0], ["Cr", "3b", 0, 0, 0.5], ["O", "18f", 0.0247, 0.2087, 0.4009], ["O", "18f", 0.0274, 0.1867, 0.8784]], "relaxed_in": "r²SCAN+U (U = 1 eV on Cr)", "starting_structure": "a calculated one from the Alexandria database"}, "notes_on_the_results": {"notes": ["Harmonic phonons with r²SCAN+U, by frozen waves at 4 distinct wavevectors, interpolated by phonopy from a superlattice that is at least 12 Å across. The LO–TO splitting is from Born charges and ε∞ found by perturbation theory with PBEsol+U, on the crystal as relaxed in that, with a U of 2.8 eV on Cr.", "Stability: no mode is imaginary at the wavevectors that were calculated, and the interpolation finds none between them, though it can miss a weak instability to a uniform strain.", "At Γ the optical modes are at 167 (×2), 175, 216, 223 (×2), 237 (×2), 245, 254, 274 (×2), 288, 315 (×2), 317 (×2), 323, 330 (×2), 336, 350, 363 (×2), 372 (×2), 383, 391 (×2), 402, 404 (×2), 405, 420, 421 (×2), 434 (×2), 436, 447, 470 (×2), 475, 512 (×2), 533, 537 (×2), 569 (×2), 601, 635 (×2), 638 (×2), 664 and 698 cm⁻¹. That is without the field of a longitudinal wave, with which the highest is 721 cm⁻¹. The whole spectrum's top is 723 cm⁻¹.", "On the zone's boundary, where a wave doubles the cell, the lowest mode at each point is 109 cm⁻¹ at q = (1/2, 0, 1/2), 139 cm⁻¹ at q = (0, 1/2, 1) and 153 cm⁻¹ at q = (0, 0, 3/2). The softest has 53% of its kinetic energy on Sc, 30% on O and 18% on Cr. Here q is in the reciprocal axes of the conventional cell.", "Branches, with each element's share of their kinetic energy: 58 from 0 to 686 cm⁻¹ (59% O, 31% Sc, 10% Cr); 2 from 698 to 723 cm⁻¹ (86% O, 11% Sc). The gap between them is 12 cm⁻¹ wide, and the frequency of its upper edge is 1.02 times that of its lower edge.", "The mean frequency is 390 cm⁻¹. By element it is 294 for Sc, 324 for Cr and 449 for O. At 298 K the root-mean-square displacement along one axis, averaged over all directions, is 0.060 Å for Sc, 0.055 Å for Cr and 0.069 Å for O.", "The zero-point energy is 72.5 meV per atom, and the vibrational free energy, with it, is 54 meV per atom at 298 K, −18 at 600 K and −169 at 1000 K. At 298 K the entropy is 15.1 and the heat capacity at constant volume 18.5 J/(K·mol of atoms), which is 74% of 3R. These leave out anharmonicity, thermal expansion and the spins' part.", "Along (ζ, 0, 0), ζ = 0: 0 (×3), 167, 167, 175, 216, 223, 224, 237 (×2), 245, 254, 274 (×2), 288, 315, 317 (×2), 323, 328, 330, 335, 336, 350, 363, 371, 372 (×2), 383, 391 (×2), 402, 404, 405, 418, 420, 421 (×2), 434, 436, 447, 457, 470, 475, 512 (×2), 522, 533, 537, 569 (×2), 601, 619, 635, 638 (×2), 664, 698, 713; ζ = 3/4*: 132, 139, 147, 160, 180, 191, 201, 207, 214, 221, 233, 240, 254, 255, 262, 274, 286, 303, 310, 313, 319, 323, 332, 335, 342, 350, 356, 357, 365, 369, 377, 388, 394, 396, 405, 411, 422, 424, 434, 443, 454, 463, 469, 485, 489, 505, 513, 522, 531, 541, 564, 566, 600, 624, 633, 647, 654, 675, 708, 719; ζ = 3/2: 139, 150, 156, 167, 171, 172, 184, 191, 212, 223, 242, 254, 260, 271, 274, 287, 288, 290, 292, 312, 316, 317, 329, 331, 339, 346, 346, 363, 372, 373, 379, 379, 389, 394, 413, 417, 423, 427, 432, 442, 458, 466, 467, 484, 489, 503, 519, 520, 532, 541, 559, 576, 588, 623, 629, 634, 668, 686, 701, 720.", "Along (ζ, ζ, 0), ζ = 0: as above; ζ = 1/3*: 109, 123, 158, 167, 171, 182, 194, 205, 213, 222, 232, 236, 245, 265, 271, 291, 297, 301, 305, 312, 315, 321, 333, 338, 348, 353, 359, 362, 366, 375, 378, 388, 394, 397, 403, 419, 422, 425, 432, 438, 449, 462, 471, 482, 484, 505, 516, 522, 530, 544, 561, 574, 595, 618, 622, 635, 665, 681, 704, 718; ζ = 1/2: 139, 150, 156, 167, 171, 172, 184, 191, 212, 223, 242, 254, 260, 271, 274, 287, 288, 290, 292, 312, 316, 317, 329, 331, 339, 346, 346, 363, 372, 373, 379, 379, 389, 394, 413, 417, 423, 427, 432, 442, 458, 466, 467, 484, 489, 503, 519, 520, 532, 541, 559, 576, 588, 623, 629, 634, 668, 686, 701, 720.", "Along (0, 0, ζ), ζ = 0: 0 (×3), 167 (×2), 176, 216, 223 (×2), 237 (×2), 247, 254, 274 (×2), 298, 315 (×2), 317 (×2), 323, 330 (×2), 336, 352, 363 (×2), 372 (×2), 383, 391 (×2), 402, 404 (×2), 418, 421 (×2), 434 (×2), 436, 441, 447, 470 (×2), 512 (×2), 527, 537 (×2), 569 (×2), 578, 635 (×2), 638 (×2), 664, 698, 721; ζ = 3/4*: 102 (×2), 173, 181, 188 (×2), 202 (×2), 208, 230 (×2), 231, 244, 256 (×2), 293 (×2), 306, 315 (×2), 319, 328 (×2), 341 (×2), 344, 361 (×2), 363, 369, 380 (×2), 403 (×2), 406, 417, 423 (×2), 444 (×2), 453, 458, 468, 480 (×2), 515, 515 (×2), 531 (×2), 566 (×2), 595, 635 (×2), 644, 657 (×2), 708, 718; ζ = 3/2: 153 (×2), 154 (×2), 162, 200, 203, 204 (×2), 220, 222 (×2), 258 (×2), 286 (×2), 288, 304 (×2), 315, 328, 330 (×2), 335 (×2), 348 (×2), 351, 352, 369, 378 (×2), 382 (×2), 400, 413 (×2), 422, 431 (×2), 431, 464, 489, 498 (×2), 502 (×2), 532, 544 (×2), 559 (×2), 594, 637, 654 (×2), 660 (×2), 706, 723."]}, "run_times": {"this_calculation": ["r²SCAN+U single point, 96 runs (spin-polarised): from 14 s (20 atoms, 72 k-points) to 3.5 min (40 atoms, 36 k-points) on 16 vCPUs, summing to 62 min.", "PBEsol+U single point (20 atoms, 54 k-points, spin-polarised): 14 s on 4 vCPUs (Intel Xeon).", "PBEsol+U single point (20 atoms, 196 k-points, spin-polarised): 7 s on 16 vCPUs (AMD EPYC).", "PBEsol+U relaxation (20 atoms, 54 k-points, spin-polarised, 5 steps): 8 s on 16 vCPUs (AMD EPYC).", "PBEsol+U single point with band energies, 3 runs (20 atoms, 196 k-points, spin-polarised): from 11 s (bands at 30 k-points) to 26 s (bands at 38 k-points) on 16 vCPUs, summing to 49 s.", "PBEsol+U DFPT permittivity and Born charges with their ground state (20 atoms, 81 k-points, spin-polarised): 2.0 min on 16 vCPUs (AMD EPYC).", "phonopy, phonon spectrum and thermal properties from given force constants (20 atoms): 11 s on 4 vCPUs (Intel Xeon).", "phonopy, phonon dispersion from given force constants (20 atoms): 2 s on 4 vCPUs (Intel Xeon).", "Together these used 17 vCPU-hours."]}}